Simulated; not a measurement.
{"material": "amorphous SiO₂/largely crystalline HfO₂ with an oxide layer of 75% Sm and 25% Rb", "family": "dipole layers between amorphous silica and largely crystalline hafnia", "design": {"dopant": "Rb", "codopant": "Sm", "share": 75}, "added_cations_1e14_per_cm2": {"Rb": 1.81, "Sm": 5.44}, "method": "Learned potentials made this structure. NEP89 quenched the two films, and PET-MAD relaxed them, and then, with every mass set to 25 u, melted the middle of the stack at 5000 K, held it at 3200 K for 4.5 ps, cooled it to 1400 K in 9 ps and then to 100 K, and relaxed it. r²SCAN in our DFT code at 500 eV (PAW, Γ point, dipole correction) then relaxed it for up to 12 steps, towards 0.12 eV/Å. Atoms tagged 0 stayed where the potentials put them, and those tagged 2 moved as one body. The undoped stacks' and crystalline oxides' values were calculated beforehand in our DFT code, with the same PAW files. A threshold shift is the vacuum step of a blank, which is the same stack with a layer of HfO₂, less this stack's. The learned potential is poor for open 4f shells, so it melted Y in place of Sm, and only the DFT relaxation tells the two apart. There Sm is trivalent, with its 4f electrons held in the core, so their levels are left out of the gap.", "check_against_measurements": "This method missed its check: for six elements, differences between mean shifts were 0.32 V off, where 0.25 was allowed and predicting no change gives 0.44. That supports a large change's direction, and not its size. The other quantities are unchecked. No measured shift was compared for Rb. No measured shift was compared for Sm.", "limits": "There is no silicon channel, gate metal or fixed charge, and the layer was put at the interface by hand. The potentials have no explicit long-range electrostatics. PET-MAD's energies favour large dipoles more than r²SCAN's do, so it probably exaggerates differences between layers. The slab's free faces can set its gap. The melt's height is fixed by an assumed volume for each oxide, which the added thickness mostly repeats.", "note": "This is one small glass. Its step scatters from glass to glass by 0.6 to 1.2 V, depending on the layer, so only the mean of many is a prediction. A state's shares are as our DFT code divides it among the atoms, and another division would give other shares.", "caution": "Some of these results are doubtful; see the notes after them.", "zero_of_the_shifts": "The blank only adds HfO₂ to HfO₂, which should shift nothing, yet its vacuum step lies 0.26 ± 0.05 V from that of the stack with no layer, for an unknown cause. So the zero of these shifts is unsure by about that much, and those from the blank were mostly more negative than the measured ones.", "threshold_shift_of_all_cells_V": {"mean": -0.799, "standard_error": 0.088, "cells": 126, "mean_from_the_stack_with_no_layer": -0.53}, "r2SCAN": {"vacuum_step_hafnia_less_silica_eV": -0.475, "slab_gap_eV": 4.052, "highest_filled_state_shares": {"Si": 0.0, "O": 0.94, "Hf": 0.04, "Sm": 0.02, "Rb": 0.0}, "lowest_empty_state_shares": {"Si": 0.05, "O": 0.56, "Hf": 0.29, "Sm": 0.05, "Rb": 0.04}, "threshold_shift_V": -1.607, "largest_force_left_eV_per_angstrom": 0.191, "dopants": {"Rb": {"effective_coordination_number": 5.99, "oxygen_bond_angstrom": 3.007, "share_of_its_oxygens_on_Si": 0.67, "share_of_its_oxygens_on_Hf": 0.4}, "Sm": {"effective_coordination_number": 5.07, "oxygen_bond_angstrom": 2.299, "share_of_its_oxygens_on_Si": 0.42, "share_of_its_oxygens_on_Hf": 0.58}}, "Si_O_Si_bridges": 44, "oxygens_on_one_Si": 8, "O_O_bonds": 0}, "structure_from_the_learned_potentials": {"cell_angstrom": [10.5, 10.5, 29.0], "elements": "Si Si Si O O Si O Si O O O O O Si O Si O Si O O O Si O O Si O O O O O Si Si Si O Si Si O Si O O O O Si O Si O O O O O Si Si O O O Si Si O O O Si O O Si O O O O O O O O Hf O O O Hf O O O O O O O O O O O Hf Hf O O O O Hf O Hf Hf Hf Hf Hf O O O O Hf O Hf O Hf Hf O O O O Hf O O Hf O Hf Hf Hf O O Hf Hf O Hf Hf O O O O Hf O O O O O O O O O Sm O Sm Sm O Rb O O Sm O Sm O Rb Sm O O O O", "tags": "100000100111101010100010000011111100110000011010001111111110111101101000122212212212222111111221112121211212122211211122211221112212212111221221111111111111111111", "positions_angstrom": [[4.29, 9.313, 12.255], [4.351, 6.326, 8.663], [2.448, 8.462, 7.814], [2.838, 4.144, 5.974], [7.627, 9.33, 5.116], [5.653, 1.527, 7.563], [5.093, 0.851, 8.908], [7.677, 0.293, 5.81], [6.146, 0.677, 6.244], [9.38, 4.159, 9.572], [7.818, 10.498, 14.097], [8.484, 5.119, 11.89], [5.204, 10.101, 13.35], [7.079, 5.138, 5.916], [8.457, 10.258, 11.625], [1.261, 4.443, 6.224], [3.899, 6.444, 10.218], [0.442, 7.311, 6.164], [4.665, 9.535, 10.687], [1.574, 8.473, 6.43], [0.241, 3.421, 5.422], [9.214, 2.897, 5.739], [6.705, 4.158, 10.221], [8.537, 1.519, 5.08], [8.112, 7.9, 5.746], [5.745, 7.101, 8.504], [7.882, 7.853, 7.367], [10.353, 6.924, 7.615], [1.393, 3.972, 10.478], [0.457, 10.282, 11.055], [0.048, 7.59, 9.085], [9.492, 10.189, 10.373], [8.116, 4.89, 10.359], [0.367, 6.242, 9.932], [7.291, 6.694, 8.356], [4.309, 4.074, 6.652], [7.085, 1.997, 12.52], [8.205, 0.908, 12.771], [3.362, 9.729, 8.162], [4.557, 2.524, 6.965], [8.149, 4.062, 5.355], [8.451, 0.153, 7.228], [8.473, 1.536, 8.097], [9.491, 8.697, 9.692], [3.949, 10.429, 9.506], [7.405, 5.312, 7.508], [1.426, 8.446, 9.07], [3.285, 7.091, 7.728], [7.002, 2.208, 8.166], [9.685, 7.836, 5.312], [6.272, 10.228, 14.654], [2.106, 4.106, 11.954], [8.057, 6.444, 9.728], [4.281, 7.749, 12.643], [0.946, 3.651, 13.095], [0.598, 2.109, 13.589], [1.886, 0.282, 11.549], [9.165, 0.986, 9.47], [1.709, 1.3, 12.759], [4.376, 4.826, 8.087], [3.922, 6.337, 11.833], [5.199, 5.601, 12.425], [3.491, 3.319, 11.989], [0.411, 4.662, 9.38], [0.984, 4.418, 7.843], [2.771, 0.745, 10.278], [2.699, 9.627, 12.362], [9.368, 2.627, 7.337], [9.596, 1.804, 12.943], [7.318, 6.586, 5.182], [1.026, 5.926, 5.586], [5.529, 4.662, 5.727], [3.918, 9.338, 19.345], [3.794, 6.312, 22.098], [6.281, 1.066, 23.857], [3.794, 9.812, 22.1], [9.83, 6.282, 16.256], [6.324, 6.313, 21.9], [1.076, 6.308, 21.921], [10.054, 4.428, 20.205], [6.28, 4.564, 23.854], [3.482, 1.058, 23.918], [4.04, 6.16, 15.561], [8.721, 8.06, 23.92], [1.036, 4.559, 23.877], [6.281, 8.069, 23.85], [9.05, 2.805, 22.106], [7.519, 2.468, 17.865], [8.241, 9.762, 20.044], [7.116, 8.114, 17.246], [9.752, 0.889, 20.298], [1.89, 2.603, 19.005], [10.04, 2.527, 18.261], [6.323, 9.819, 21.896], [2.333, 6.31, 23.501], [1.967, 9.888, 19.434], [5.992, 6.256, 19.756], [0.829, 4.347, 18.433], [10.168, 1.057, 22.4], [0.795, 8.417, 18.316], [7.574, 9.81, 23.485], [2.881, 4.894, 18.341], [1.078, 9.81, 21.92], [7.727, 6.779, 15.86], [7.32, 1.146, 19.997], [2.332, 2.808, 23.5], [7.604, 4.937, 19.736], [10.165, 4.557, 22.403], [2.878, 8.046, 18.037], [7.574, 6.31, 23.487], [2.333, 9.81, 23.501], [9.05, 9.808, 22.104], [9.952, 8.407, 20.13], [4.809, 7.901, 20.302], [6.325, 2.808, 21.898], [8.444, 3.003, 19.589], [9.742, 5.719, 14.427], [7.502, 7.818, 19.664], [7.573, 2.807, 23.486], [3.481, 8.06, 23.917], [4.912, 4.562, 22.381], [2.678, 6.292, 16.923], [9.213, 6.362, 19.487], [1.078, 2.804, 21.918], [3.796, 2.811, 22.102], [0.818, 0.99, 19.135], [6.103, 0.927, 18.345], [5.323, 9.576, 17.96], [4.911, 8.063, 22.379], [4.913, 1.062, 22.38], [9.331, 5.079, 17.825], [1.037, 8.061, 23.878], [8.72, 4.557, 23.918], [0.73, 6.439, 18.936], [10.166, 8.06, 22.403], [4.93, 4.694, 20.305], [4.597, 0.821, 19.868], [9.203, 7.722, 17.742], [1.037, 1.061, 23.878], [8.723, 1.056, 23.919], [6.493, 4.393, 14.262], [9.051, 6.309, 22.108], [3.48, 4.561, 23.916], [0.977, 7.607, 16.388], [5.665, 3.554, 11.98], [7.874, 10.102, 17.986], [3.896, 3.109, 19.398], [5.83, 6.483, 14.497], [6.224, 8.788, 15.39], [10.331, 7.368, 12.486], [8.338, 2.739, 15.365], [0.542, 1.714, 15.124], [9.266, 1.326, 16.556], [2.465, 5.716, 12.255], [6.366, 3.119, 16.02], [1.062, 5.019, 16.529], [2.644, 10.276, 15.537], [8.716, 4.063, 13.696], [5.933, 0.934, 15.673], [5.862, 6.697, 17.839], [0.274, 10.365, 17.57], [4.952, 2.453, 17.678]]}, "structure_after_r2SCAN": {"cell_angstrom": [10.5, 10.5, 29.0], "elements": "Si Si Si O O Si O Si O O O O O Si O Si O Si O O O Si O O Si O O O O O Si Si Si O Si Si O Si O O O O Si O Si O O O O O Si Si O O O Si Si O O O Si O O Si O O O O O O O O Hf O O O Hf O O O O O O O O O O O Hf Hf O O O O Hf O Hf Hf Hf Hf Hf O O O O Hf O Hf O Hf Hf O O O O Hf O O Hf O Hf Hf Hf O O Hf Hf O Hf Hf O O O O Hf O O O O O O O O O Sm O Sm Sm O Rb O O Sm O Sm O Rb Sm O O O O", "tags": "100000100111101010100010000011111100110000011010001111111110111101101000122212212212222111111221112121211212122211211122211221112212212111221221111111111111111111", "positions_angstrom": [[4.299, 9.096, 12.224], [4.351, 6.326, 8.663], [2.448, 8.462, 7.814], [2.838, 4.144, 5.974], [7.627, 9.33, 5.116], [5.653, 1.527, 7.563], [5.12, 0.814, 8.91], [7.677, 0.293, 5.81], [6.146, 0.677, 6.244], [9.347, 4.164, 9.579], [7.857, 10.19, 14.039], [8.403, 5.179, 11.897], [5.205, 9.859, 13.361], [7.079, 5.138, 5.916], [8.49, 9.986, 11.55], [1.261, 4.443, 6.224], [3.805, 6.413, 10.178], [0.442, 7.311, 6.164], [4.73, 9.423, 10.672], [1.574, 8.473, 6.43], [0.241, 3.421, 5.422], [9.214, 2.897, 5.739], [6.716, 4.098, 10.188], [8.537, 1.519, 5.08], [8.112, 7.9, 5.746], [5.745, 7.101, 8.504], [7.882, 7.853, 7.367], [10.353, 6.924, 7.615], [1.336, 3.854, 10.431], [0.488, 10.269, 10.978], [0.09, 7.545, 9.085], [9.526, 10.122, 10.307], [8.076, 4.9, 10.371], [0.387, 6.2, 9.93], [7.291, 6.694, 8.356], [4.309, 4.074, 6.652], [7.177, 1.704, 12.402], [8.241, 0.595, 12.71], [3.362, 9.729, 8.162], [4.557, 2.524, 6.965], [8.149, 4.062, 5.355], [8.451, 0.153, 7.228], [8.473, 1.536, 8.097], [9.522, 8.661, 9.596], [4.0, 10.362, 9.523], [7.405, 5.312, 7.508], [1.463, 8.402, 9.089], [3.285, 7.091, 7.728], [7.002, 2.208, 8.166], [9.685, 7.836, 5.312], [6.319, 9.883, 14.645], [2.031, 3.91, 11.914], [8.039, 6.447, 9.726], [4.284, 7.527, 12.604], [0.885, 3.351, 12.998], [0.618, 1.838, 13.605], [1.929, 0.124, 11.554], [9.14, 0.96, 9.477], [1.786, 0.996, 12.89], [4.376, 4.826, 8.087], [3.852, 6.148, 11.768], [5.122, 5.345, 12.241], [3.371, 3.073, 11.946], [0.384, 4.626, 9.375], [0.984, 4.418, 7.843], [2.854, 0.67, 10.341], [2.697, 9.357, 12.225], [9.368, 2.627, 7.337], [9.646, 1.432, 12.943], [7.318, 6.586, 5.182], [1.026, 5.926, 5.586], [5.529, 4.662, 5.727], [3.934, 8.732, 19.224], [3.927, 5.672, 21.885], [6.414, 0.426, 23.644], [3.927, 9.172, 21.887], [9.916, 5.778, 16.08], [6.456, 5.672, 21.687], [1.209, 5.668, 21.708], [10.141, 3.812, 20.005], [6.413, 3.924, 23.642], [3.614, 0.418, 23.705], [4.136, 5.436, 15.545], [8.854, 7.42, 23.708], [1.168, 3.919, 23.664], [6.414, 7.429, 23.637], [9.183, 2.165, 21.893], [7.422, 1.968, 17.867], [8.282, 9.167, 19.885], [7.214, 7.54, 17.114], [9.827, 0.247, 20.113], [1.889, 1.895, 18.268], [9.916, 1.954, 18.143], [6.456, 9.179, 21.683], [2.466, 5.669, 23.288], [2.011, 9.408, 19.128], [6.063, 5.622, 19.56], [0.769, 3.7, 18.13], [10.301, 0.417, 22.188], [0.843, 7.85, 18.12], [7.707, 9.17, 23.272], [2.801, 4.286, 18.252], [1.21, 9.17, 21.707], [7.8, 6.299, 15.629], [7.364, 0.498, 19.874], [2.465, 2.168, 23.287], [7.692, 4.332, 19.617], [10.298, 3.917, 22.19], [2.92, 7.37, 18.017], [7.706, 5.67, 23.274], [2.465, 9.169, 23.288], [9.183, 9.168, 21.891], [10.027, 7.766, 19.942], [4.914, 7.28, 20.096], [6.458, 2.168, 21.685], [8.445, 2.38, 19.557], [9.895, 5.34, 14.233], [7.561, 7.211, 19.434], [7.706, 2.166, 23.274], [3.614, 7.419, 23.704], [5.045, 3.922, 22.168], [2.694, 5.682, 16.831], [9.287, 5.759, 19.304], [1.211, 2.164, 21.706], [3.929, 2.171, 21.889], [0.746, 0.399, 18.76], [6.072, 0.38, 18.212], [5.26, 9.027, 17.807], [5.044, 7.423, 22.166], [5.046, 0.422, 22.168], [9.323, 4.545, 17.604], [1.17, 7.421, 23.665], [8.852, 3.916, 23.706], [0.74, 5.841, 18.669], [10.299, 7.42, 22.19], [5.008, 4.05, 20.076], [4.66, 0.212, 19.793], [9.258, 7.206, 17.535], [1.17, 0.421, 23.665], [8.856, 0.416, 23.706], [6.379, 3.959, 14.043], [9.184, 5.669, 21.896], [3.613, 3.921, 23.703], [1.084, 7.05, 16.234], [5.599, 3.222, 11.889], [7.832, 9.521, 17.84], [3.702, 2.442, 19.389], [5.812, 6.131, 14.328], [6.322, 8.408, 15.289], [10.279, 7.266, 12.549], [8.268, 2.635, 15.428], [0.486, 1.523, 15.144], [9.003, 0.833, 16.318], [2.408, 5.518, 12.216], [6.287, 3.115, 16.2], [1.095, 4.452, 16.301], [2.98, 10.875, 15.788], [8.684, 3.719, 13.526], [6.124, 0.562, 15.73], [6.032, 5.972, 17.609], [0.175, 9.753, 17.302], [4.835, 1.863, 17.594]]}, "notes_on_the_results": {"known_limit": "Where our DFT code holds a lanthanide's 4f shell in the core, it uses pslibrary's PAW files with an added f projector. That projector was set by agreement with VASP, so a repeat in VASP isn't wholly independent. "}, "run_times": ["melt and quench of 2 cells with the learned potential PET-MAD, 64 runs (162 atoms): 2,104 to 6,999 s each on 4 vCPUs (AMD EPYC, Intel Xeon).", "r²SCAN relaxation in our DFT code, 127 runs (162 atoms): 196 to 1,359 s each on 16 vCPUs (AMD EPYC, Intel Xeon).", "HSE06 single point in our DFT code, 4 runs (162 atoms): 490 to 1,117 s each on 16 vCPUs (AMD EPYC, Intel Xeon)."]}